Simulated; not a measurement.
{"formula": "Zr3Co8Ga", "space_group": "P3m1", "property": "magnetic ground state among collinear orders", "method": {"name": "r²SCAN", "program": "dft", "known_error": "On metals of V to Ni other than oxides and halides in our tests, it told rightly whether a magnet has a net moment or is an antiferromagnet in 82 of 96, made strong magnets' net moments 14% too large on average, and gave moments to 13 of 22 that have no magnetic order. Its competing phases and elements may have used any of our builds. Put on one zero, their energies agreed within 0.13 meV per atom in nine of ten, but about one magnetic run in fifty ended in another state."}, "notes": ["The moments are spins alone, and a site's is that within a sphere whose radius is about 0.4 of its atom's shortest bond.", "A label such as Zr1 counts that element's sites, in the structure's order.", "r²SCAN puts the magnetic metals Cr, Fe and Co too low in energy beside many of their compounds, so one that has been made can seem unstable, most of all where that element is among its competing phases.", "Plain r²SCAN's moments in the antiferromagnetic metals that we tested were about right where the measured ones are large, but 1 to 2 μB too high where those are about 2 μB or less. Plain r²SCAN also gives moments, small or large, to many metals that have no magnetic order."], "caution": "Some of these results are doubtful; see the notes after them.", "values": {"magnetic_order": "antiferromagnetic", "kind_of_order_is_decided_in_this_method": false, "net_moment_μB_per_formula_unit": 0.0, "site_moments_μB": {"Zr1": [0.31, -0.31], "Zr2": [0.04, -0.04], "Zr3": [0.28, -0.28], "Co1": [1.35, -1.35], "Co2": [1.64, -1.64], "Co3": [1.61, -1.61], "Co4": [1.71, -1.71], "Ga": [0.04, -0.04]}, "list_of_orders": [{"order": "parallel spins", "energy_meV_per_magnetic_atom": 0}, {"order": "the ground state's order (spins opposed in none of the Co3–Co3 pairs at 2.38 Å, all of the Co1–Co3 pairs at 2.40 Å, none of the Co2–Co4 pairs at 2.42 Å and none of the Co2–Co3 pairs at 2.46 Å)", "energy_meV_per_magnetic_atom": 6.9}, {"order": "spins opposed in none of the Co3–Co3 pairs at 2.38 Å, none of the Co1–Co3 pairs at 2.40 Å, none of the Co2–Co4 pairs at 2.42 Å and all of the Co2–Co3 pairs at 2.46 Å", "energy_meV_per_magnetic_atom": 13.9}]}, "structure": {"cell": {"a": 4.811, "c": 8.11}, "sites": [["Zr", "1a", 0, 0, 0], ["Zr", "1a", 0, 0, 0.3818], ["Zr", "1b", "1/3", "2/3", 0.5316], ["Co", "1c", "2/3", "1/3", 0.4426], ["Co", "1c", "2/3", "1/3", 0.9428], ["Co", "3d", 0.4983, 0.5017, 0.1925], ["Co", "3d", 0.8353, 0.1647, 0.699], ["Ga", "1b", "1/3", "2/3", 0.8922]], "relaxed_in": "r²SCAN", "starting_structure": "a guess, made by putting other elements into a structure that a learned potential had relaxed, and scaling its cell"}, "ground_state": {"method": "r²SCAN", "program": "dft", "energy_above_hull_meV_per_atom": 74}, "notes_on_the_results": {"notes": ["By their coarse meshes of k-points, the list's energies can be several meV off.", "Another structure of this formula, one from Alexandria in space group R3m, lies 10 meV per atom below the crystal.", "The magnetic order is undecided, since the lowest states are too close to rank with confidence. One of them has a net moment of 10.2 μB per formula unit, and the values are for another. Spins are parallel out to 2.43 Å, and opposed in all of the Co1–Co3 pairs at 2.47 Å and in none of the Co1–Co4 pairs at 2.51 Å.", "This is the lowest state found from 19 collinear starts. The list's distances and energies, per Co, are from rougher runs with fewer k-points, on the structure relaxed from parallel spins. With the two compared states relaxed and with the full k-points, this state lies 1.4 meV per Co below parallel spins. The list leaves out further states, from +21 up."]}}